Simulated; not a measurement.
{"formula": "Y2Pt2S7", "space_group": "Fd-3m", "property": "band gap under pressure", "method": {"name": "r²SCAN, from cells of slightly less and more volume with the shape and atoms relaxed, at 0 K", "program": "dft", "known_error": "In our tests of r²SCAN on nine mostly stiff crystals without moments, the gap's dE/d ln V was on average 1.0 eV from the measured one and its dE/dP 7 meV per GPa, though a soft crystal's error per GPa can be many times that."}, "notes": ["The slopes leave out spin–orbit coupling, which can change them."], "caution": "Some of these results are doubtful; see the notes after them.", "structure": {"origin_choice": 2, "cell": {"a": 12.171}, "sites": [["Y", "16c", 0, 0, 0], ["Pt", "16d", 0.5, 0.5, 0.5], ["S", "8a", 0.125, 0.125, 0.125], ["S", "48f", 0.4141, 0.125, 0.125]], "relaxed_in": "r²SCAN", "starting_structure": "a calculated one from the Materials Project"}, "values": {"gap_slope_with_pressure_meV_per_GPa": 7.0, "gap_slope_with_log_volume_eV": -0.76, "least_direct_gap_slope_with_log_volume_eV": -0.52, "hydrostatic_bulk_modulus_GPa": 109}, "ground_state": {"method": "r²SCAN", "program": "dft", "energy_above_hull_meV_per_atom": 82, "band_gap_eV": 0.55, "band_gap_with_spin_orbit_eV": 0.55, "magnetic_order": "none"}, "notes_on_the_results": {"notes": ["With 2% less and more volume (steps of 0.02 in ln V), and the shape and atoms relaxed, the pressure changes by +2.27 and −2.08 GPa, which is a bulk modulus of 109 GPa.", "The r²SCAN gap changes by +15 meV when squeezed and by −16 meV when stretched, so dE/d ln V is −0.76 eV and dE/dP is 7.0 meV per GPa.", "The least direct gap changes by +10 meV when squeezed and by −11 meV when stretched, so its dE/d ln V is −0.52 eV and its dE/dP is 4.8 meV per GPa.", "A slope of under 1 eV in the volume is within the method's error, so even its sign is unsure.", "The remaining notes are on the crystal's structure and ground state.", "At its size, the gap in r²SCAN is typically 20 to 40% too narrow, by our tests, and can be under half the real one."]}, "run_times": {"this_property": ["r²SCAN relaxation in a fixed cell, 3 runs (22 atoms, 5×5×5 k-mesh): from 7 s (1 step) to 12 s (3 steps) on 16 vCPUs (Intel Xeon), summing to 30 s.", "r²SCAN single point with band energies, 3 runs (22 atoms, 4×4×4 k-mesh, bands at 9 k-points): 10 to 22 s each on 4 vCPUs, summing to 53 s.", "Together these used 12 vCPU-minutes."]}}